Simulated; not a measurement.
{"film": "amorphous GeO₂", "guest": "Na", "charge": "+1", "method": "Plane-wave PAW DFT in our DFT code, at Γ, in fixed periodic cells with one added atom of the guest. Many starts were proposed by a learned potential, and r²SCAN found every structure here, with a cutoff of 330 eV, coarse grids and a held total spin. Energies are single points at those structures, with a free spin and the program's search for lower electronic states, in r²SCAN, r²SCAN+rVV10 and PBEsol at 570 eV, and in HSE06 and DD-PBE0 at 510 eV. (The cutoffs are smooth, and the program's warnings quote their upper ends, 10% higher.) Another method may prefer another site, spin or path than r²SCAN's. DD-PBE0 is PBE0 with 1/ε∞ of exact exchange, here 0.4. A full shell with a wide gap was tested for a magnetic state only in r²SCAN. There is no spin–orbit coupling, and no thermal or zero-point term. A cell's highest filled and lowest empty Kohn–Sham levels are given where they lie at the guest, shifted for its images, which can put them outside the gap.", "cells": "The film is modelled by 6 periodic cells, with no surface, which were chosen from 11 for a low energy and a wide gap. First the learned potential PET-MAD-S 1.6 quenched them from the melt at a median rate of about 60 K/ps, with springs to keep hot anions from pairing. r²SCAN, in an earlier build of our DFT code, then aged each by keeping whichever of over 100 local disturbances lowered it, and r²SCAN+rVV10 relaxed it to zero stress. This record uses 2 of them.", "check_against_measurements": "This film and charge haven't been checked. In the method's main check, which it missed, singly charged ions' barriers in SiO₂ and As₂Se₃ were about a quarter too low. Six looser comparisons were from 56% too low to 31% too high, and four disputed or doubtful measurements were missed by factors of 2 to 9.", "known_errors": "Cells' barriers scatter by a median 21% of their mean. A missed chain leaves a barrier too high, and a missed site too low. Searched twice as hard from another seed, 11 barriers under 2.8 eV moved by a mean of 7% (37% at worst). Higher ones are usually too high: 11 moved by a mean of 12% (39% at worst), mostly downwards. The RPA, at r²SCAN's structures, differed from 113 full shells' barriers by a mean of 4%, and VASP's r²SCAN from 14 barriers by 1%. In cells four times as large, 9 barriers at charge +1 moved by a mean of 1.4%, and 3 other saddles weren't found again. Real films have rarer and deeper traps, and other defects, than a few small cells do.", "film_alone": {"atoms_in_a_cell": {"Ge": 36, "O": 72}, "density_g_per_cm3": 3.45, "r²SCAN_permittivity_at_Γ_as_a_median_of_three_cells": {"static": 5.12, "optical": 2.5}, "gap_at_Γ_eV": {"r²SCAN": 4.08, "r²SCAN+rVV10": 4.04, "PBEsol": 3.39, "HSE06": 5.33, "DD-PBE0": 7.73}}, "definitions": "A cell's barrier is the highest top on the lowest chain of hops found that takes the guest from its lowest site to a site at least 10 Å away, and counts from the lowest site. The search, in r²SCAN, pulled the guest from the low sites in many directions, ran elastic bands between some of them, converged the saddles that mattered, and relaxed to both sides of each. The other methods were run only at the first site and r²SCAN's one or two highest tops, so they can miss their own highest. It's that atom's own barrier, with no field and no other defect. The charge is the whole cell's, and the barrier has no correction for its images. The film's strain energy is that of its atoms as they stand, with the guest taken away, over the untouched film. Its lasting change compares the last site with the first, each emptied and relaxed. Two of the film's atoms count as bonded up to 0.33 Å over their covalent radii's sum, unless both are Si, Ge, B or P and they share two or more N, O or C neighbours. A bond is listed as broken or made only if their distance also changes by over 0.5 Å, and a metal's contacts with metals, Si or Ge aren't listed.", "this_charge's_mean_energy_over_the_stablest_at_mid-gap_eV": {"r²SCAN": 0.0, "HSE06": 0.0}, "mean_barrier_eV": {"r²SCAN": 0.45, "r²SCAN+rVV10": 0.46, "PBEsol": 0.43, "HSE06": 0.43, "DD-PBE0": 0.47}, "methods_spread_percent_of_r²SCAN's": 9, "methods_agree_on_the_cells'_order": true, "rates": {"about": "log₁₀ of the rate a second of such a move, from each method's mean barrier, with an assumed prefactor of 10¹³ a second, no field, and the film and the charge unchanged. An error of 0.2 eV is 1.5 powers of ten at 400 °C.", "100 °C": {"r²SCAN": 6.9, "r²SCAN+rVV10": 6.8, "PBEsol": 7.2, "HSE06": 7.2, "DD-PBE0": 6.7, "r²SCAN's_slowest_and_fastest_cells": [6.9, 6.9]}, "400 °C": {"r²SCAN": 9.6, "r²SCAN+rVV10": 9.6, "PBEsol": 9.8, "HSE06": 9.8, "DD-PBE0": 9.5, "r²SCAN's_slowest_and_fastest_cells": [9.6, 9.6]}}, "by_cell": {"cell 1": {"search": "123 pulls and 7 bands met 24 sites and 14 converged saddles, in 4,024 force calls, until nothing was left to try.", "barrier_eV": {"r²SCAN": 0.45, "r²SCAN+rVV10": 0.47, "PBEsol": 0.45, "HSE06": 0.43, "DD-PBE0": 0.45, "RPA on r²SCAN's orbitals, at Γ only, with a screening cutoff of 400 eV": 0.45}, "r²SCAN": {"lowest_site": {"film's_bonds_changed": {"made": {"Ge–O": 1}}, "neighbours_Å": "O 2.34, O 2.39, O 2.40, O 2.51, O 2.54", "guest's_Bader_charge_e": 0.91, "cell's_moment_μB": 0, "film's_strain_energy_eV": 0.45, "atoms_within_3.6_Å_of_the_guest_xyz": "O -1.15 -0.89 1.83; O 0.51 2.05 -1.12; O -1.72 -1.56 -0.61; O 1.83 -0.65 -1.59; O 1.66 1.38 1.33; Ge 1.92 2.39 -0.10; Ge -1.85 -2.35 1.00; O -0.44 0.67 -3.25; Ge 1.60 -2.37 -1.98; O 1.57 -3.08 -0.38; Ge -0.18 2.33 -2.73"}, "highest_top": {"distance_from_the_lowest_site_Å": 2.5, "film's_bonds_changed_since_then": "none", "neighbours_Å": "O 2.44, O 2.63, O 2.84", "guest's_Bader_charge_e": 0.94, "cell's_moment_μB": 0, "film's_strain_energy_eV": 0.43, "atoms_within_3.6_Å_of_the_guest_xyz": "O 0.90 -1.68 1.52; O 0.57 -2.37 -0.98; O -2.08 -1.80 -0.69; O -2.61 0.93 1.17; O -0.72 -0.93 -2.85; O -1.05 2.83 -0.75; O 2.63 1.14 -1.36; Ge -0.92 -2.37 -1.89; Ge 0.53 -3.18 0.59"}, "hops": [{"top_eV": 0.45, "neighbours_at_the_top_Å": "O 2.44, O 2.63, O 2.84", "next_site_eV": 0.04, "neighbours_there_Å": "O 2.28, O 2.35, O 2.49, O 2.76, O 2.76, O 2.78", "guest_moves_Å": 5.1, "film's_largest_move_Å": 0.3}, {"top_eV": 0.18, "neighbours_at_the_top_Å": "O 2.44, O 2.57, O 2.79, O 2.88", "next_site_eV": 0.07, "neighbours_there_Å": "O 2.38, O 2.46, O 2.54, O 2.91", "guest_moves_Å": 4.7, "film's_largest_move_Å": 0.2, "lesser_sites_passed": 1}, {"top_eV": 0.2, "neighbours_at_the_top_Å": "O 2.49, O 2.53, O 2.82", "next_site_eV": 0.01, "neighbours_there_Å": "O 2.41, O 2.42, O 2.44", "guest_moves_Å": 3.0, "film's_largest_move_Å": 0.3}, {"top_eV": 0.37, "neighbours_at_the_top_Å": "O 2.40, O 2.65, O 2.70", "next_site_eV": 0.01, "neighbours_there_Å": "O 2.37, O 2.50, O 2.51, O 2.55, O 2.73, O 2.87", "guest_moves_Å": 5.0, "film's_largest_move_Å": 0.4, "lesser_sites_passed": 1}, {"top_eV": 0.43, "neighbours_at_the_top_Å": "O 2.42, O 2.44, O 2.51", "next_site_eV": 0.3, "neighbours_there_Å": "O 2.37, O 2.41, O 2.58, O 2.70, O 2.78, O 2.89", "guest_moves_Å": 5.4, "film's_largest_move_Å": 0.3, "lesser_sites_passed": 1}], "film's_bonds_changed_at_the_end": {"broken": {"Ge–O": 1}}, "lasting_change_in_the_film_eV": 0.0}}, "cell 2": {"search": "186 pulls and 19 bands met 39 sites and 24 converged saddles, in 4,829 force calls, until nothing was left to try.", "barrier_eV": {"r²SCAN": 0.45, "r²SCAN+rVV10": 0.46, "PBEsol": 0.41, "HSE06": 0.44, "DD-PBE0": 0.49}, "r²SCAN": {"lowest_site": {"film's_bonds_changed": "none", "neighbours_Å": "O 2.33, O 2.36, O 2.46, O 2.52, O 2.54", "guest's_Bader_charge_e": 0.91, "cell's_moment_μB": 0, "film's_strain_energy_eV": 0.4, "atoms_within_3.6_Å_of_the_guest_xyz": "O -1.09 0.93 1.84; O -1.46 1.45 -1.17; O 1.55 -0.01 -1.90; O 1.66 1.89 0.04; O -0.05 -1.47 2.07; Ge 2.46 1.43 -1.46; Ge -0.95 -0.32 3.08; O -0.90 -0.25 -3.32; O 2.51 -2.15 0.99; Ge 1.10 -2.79 1.82; Ge 0.83 -0.49 -3.44; Ge -1.66 1.25 -2.92"}, "highest_top": {"distance_from_the_lowest_site_Å": 5.6, "film's_bonds_changed_since_then": "none", "neighbours_Å": "O 2.36, O 2.39, O 2.82", "guest's_Bader_charge_e": 0.94, "cell's_moment_μB": 0, "film's_strain_energy_eV": 0.32, "atoms_within_3.6_Å_of_the_guest_xyz": "O 0.69 1.62 1.58; O 1.24 -1.12 -1.70; O 2.46 -0.34 1.33; O -0.56 0.99 -2.87; Ge 2.45 1.40 1.62; Ge 0.18 -2.25 -2.61; O -0.70 -3.13 -1.39; O 1.71 2.24 -2.20"}, "hops": [{"top_eV": 0.42, "neighbours_at_the_top_Å": "O 2.42, O 2.57, O 2.68, O 2.73", "next_site_eV": 0.25, "neighbours_there_Å": "O 2.38, O 2.46, O 2.51, O 2.64", "guest_moves_Å": 4.8, "film's_largest_move_Å": 0.2, "lesser_sites_passed": 1}, {"top_eV": 0.44, "neighbours_at_the_top_Å": "O 2.51, O 2.80, O 2.88", "next_site_eV": 0.38, "neighbours_there_Å": "O 2.37, O 2.47, O 2.61", "guest_moves_Å": 3.4, "film's_largest_move_Å": 0.3, "lesser_sites_passed": 1}, {"top_eV": 0.45, "neighbours_at_the_top_Å": "O 2.36, O 2.39, O 2.82", "next_site_eV": 0.28, "neighbours_there_Å": "O 2.40, O 2.47, O 2.51", "guest_moves_Å": 4.0, "film's_largest_move_Å": 0.5, "lesser_sites_passed": 1}, {"top_eV": 0.33, "top_is": "a site with next to no barrier beside it", "neighbours_at_the_top_Å": "O 2.36, O 2.47, O 2.52", "next_site_eV": 0.09, "neighbours_there_Å": "O 2.44, O 2.46, O 2.46, O 2.46, O 2.67", "guest_moves_Å": 3.6, "film's_largest_move_Å": 0.4, "lesser_sites_passed": 2}, {"top_eV": 0.39, "top_is": "a site with next to no barrier beside it", "neighbours_at_the_top_Å": "O 2.39, O 2.39, O 2.57, O 2.62", "next_site_eV": 0.39, "neighbours_there_Å": "O 2.39, O 2.39, O 2.57, O 2.62", "guest_moves_Å": 2.1, "film's_largest_move_Å": 0.2}], "film's_bonds_changed_at_the_end": "none", "lasting_change_in_the_film_eV": 0.0}}}, "run_times": ["further relaxations at one charge, in r²SCAN at the searches' cutoff, in our DFT code, 2 runs (109 atoms): 1,085 to 1,285 s each on 8 vCPUs (AMD EPYC).", "a stretch of the search for hops, in r²SCAN at the searches' cutoff, in our DFT code, 4 runs (109 atoms): 3,769 to 7,402 s each on 8 vCPUs (AMD EPYC).", "single points in r²SCAN, with the search for lower states, in our DFT code, 6 runs (108 to 109 atoms): 196 to 608 s each on 8 vCPUs (AMD EPYC, Intel Xeon).", "single points in r²SCAN, then r²SCAN+rVV10, then PBEsol, with the search for lower states, in our DFT code, 6 runs (109 atoms): 87 to 121 s each on 8 vCPUs (AMD EPYC).", "single points in HSE06, then DD-PBE0, with the search for lower states, in our DFT code, 6 runs (109 atoms): 15 to 26 s each on one H200.", "relaxations of the film with the guest taken out, in r²SCAN at the searches' cutoff, in our DFT code, 2 runs (108 atoms): 201 to 346 s each on 4 vCPUs (AMD EPYC).", "single point with r²SCAN, then the RPA, in our DFT code, 3 runs (109 atoms): 57 to 67 s each on one H200."]}